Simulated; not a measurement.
{"formula": "Ba2CaPo3", "space_group": "P-3m1", "property": "relaxed structure and formation energy", "method": {"name": "r²SCAN+rVV10", "program": "our DFT code", "known_error": "On compounds with a large volume per atom in our tests, it missed measured formation enthalpies by 0.06 eV per atom and volumes by 1.7% on average."}, "notes": ["A learned potential took the relaxation's first steps, and DFT finished it. No distortion of lower symmetry was looked for, except any that an order of spins or orbitals brings, so the crystal may be unstable against one.", "The values with spin–orbit coupling rest on a further run, with no atom moved. All the others leave it out. In our tests on six compounds, our DFT code and VASP differed by 0.01 eV per atom on average in the coupling's effect on the formation energy.", "The hull is built from a list of measured and predicted phases of these elements, in the same method. Most of those were relaxed by a learned potential and then loosely by DFT, which in a few left the potential's cell as it was.", "Without spin–orbit coupling, which lowers free atoms of Tl, Pb, Bi and Po, the cohesive energy is too high.", "The density takes Po's mass number as 209.", "A label such as Po1 counts that element's sites, in the structure's order.", "The formation energy is relative to bcc Ba, fcc Ca and simple cubic Po.", "Our list of phases has no other structure of this formula, so none was compared.", "Nearly all the compounds of Po from which the hull is built are copies of like elements' compounds, so a missing competing phase is likelier than usual.", "Polonium has no stable isotope, so this crystal is radioactive.", "Without spin–orbit coupling, the gap in r²SCAN+rVV10 of a compound of Pb, Bi or Po can be far wider than the real one, as it is in PbTe and Bi₂Te₃.", "With spin–orbit coupling a gap in r²SCAN+rVV10 is usually too narrow, so it needn't be nearer the real one than the gap without."], "structure": {"cell": {"a": 4.898, "c": 12.031}, "sites": [["Ba", "2d", "1/3", "2/3", 0.3231], ["Ca", "1a", 0, 0, 0], ["Po", "1b", 0, 0, 0.5], ["Po", "2d", "1/3", "2/3", 0.8547]], "relaxed_in": "r²SCAN+rVV10", "before_relaxation": {"source": "a guess, made by putting other elements into another crystal's structure, with its cell estimated from like compounds, by learned potentials and a fit to DFT's volumes", "space_group": "P-3m1", "cell": {"a": 4.92, "c": 12.069}, "sites": [["Ba", "2d", "1/3", "2/3", 0.3236], ["Ca", "1a", 0, 0, 0], ["Po", "1b", 0, 0, 0.5], ["Po", "2d", "1/3", "2/3", 0.8545]]}}, "values": {"formation_energy_eV_per_atom": -1.768, "energy_above_hull_meV_per_atom": 19, "cohesive_energy_eV_per_atom": 4.1, "band_gap_eV": 1.63, "gap_is_direct": false, "least_direct_gap_eV": 2.29, "density_g_per_cm3": 6.26, "volume_Å3_per_atom": 41.67, "magnetic_order": "none", "formation_energy_with_spin_orbit_eV_per_atom": -1.665, "band_gap_with_spin_orbit_eV": 0.91, "least_direct_gap_with_spin_orbit_eV": 1.66, "dimensions_of_bonding": 3, "is_polar": false, "nearest_neighbours_Å": {"Ca–Po": 3.32, "Ba–Po": 3.54}, "neighbours": {"Ba": "6 Po (3 at 3.54 and 3 at 3.55 Å) [octahedron]", "Ca": "6 Po at 3.32 Å [octahedron, angles 85 to 95°]", "Po1": "6 Ba at 3.54 Å [octahedron]", "Po2": "3 Ca at 3.32 Å and 3 Ba at 3.55 Å"}, "lowest_mixture_of_other_formulas": [{"formula": "BaPo", "space_group": "Fm-3m", "share_of_atoms": 0.667, "formation_energy_eV_per_atom": -1.865, "structure_is_by_analogy": true}, {"formula": "CaPo", "space_group": "Fm-3m", "share_of_atoms": 0.333, "formation_energy_eV_per_atom": -1.632, "structure_is_by_analogy": true}], "energy_above_that_mixture_meV_per_atom": 19}, "notes_on_the_results": {"notes": ["The relaxed crystal is itself among the listed phases, one built by analogy with a form of Ba₂CaTe₃.", "No moments survive from a start with parallel spins.", "The band gap is indirect, from Γ to M. The least direct gap lies at M."]}, "run_times": {"relaxation_and_ground_state": ["The learned potential PET-MAD, first guess at the structure, which DFT may not use (6 atoms): 11 s on 4 vCPUs (AMD EPYC).", "Our DFT code, r²SCAN+rVV10 single point, 2 runs (6 atoms): 16 s (36 k-points) and 40 s (50 k-points, spin-polarised) on 4 vCPUs (Intel Xeon).", "Our DFT code, r²SCAN+rVV10 relaxation (6 atoms, 50 k-points, 6 steps): 73 s on 4 vCPUs (Intel Xeon).", "Our DFT code, r²SCAN+rVV10 relaxation (6 atoms, 144 k-points, 6 steps): 41 s on 16 vCPUs (Intel Xeon).", "Our DFT code, r²SCAN+rVV10 single point with band energies, 2 runs (6 atoms, 50 k-points): 23 s (bands at 20 k-points) and 27 s (bands at 51 k-points) on 4 vCPUs (Intel Xeon).", "Our DFT code, r²SCAN+rVV10+SOC single point with band energies (6 atoms, 36 k-points, bands at 8 k-points): 1.7 min on 4 vCPUs (Intel Xeon).", "Our DFT code, r²SCAN+rVV10+SOC single point with band energies (6 atoms, 36 k-points, with a search for the band edges over many further k-points): 1.8 min on 16 vCPUs (AMD EPYC).", "Together these used 59 vCPU-minutes."]}}